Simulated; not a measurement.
{"formula": "LaTiPt2Zn", "space_group": "I-4m2", "property": "electric field gradients and quadrupole couplings", "method": {"name": "r²SCAN", "program": "dft", "known_error": "These runs use the DFT code's usual PAW data, as the ground state did."}, "notes": ["The gradients are for atoms at rest. Vzz is the tensor's principal value of largest size. A coupling is the size of eQVzz/h, for the isotope's tabulated quadrupole moment Q (Stone, IAEA, INDC(NDS)-0833, 2021).", "Spin–orbit coupling is left out, which can move the gradients at and beside Pt. In our tests it moved some heavy elements' by next to nothing, and Bi's in Bi₂Se₃ by over half.", "We haven't compared a gradient at Pt with measurement, so the known error doesn't cover it.", "The gradients are those of the magnetic state, whose order, uneven filling of the orbitals or slight distortion can give a site a gradient or an asymmetry that the structure's symmetry forbids. Where it makes a site's atoms differ, the largest is given. An NQR line leaves out the hyperfine field of that order, which would split it."], "caution": "Some of these results are doubtful; see the notes after them.", "structure": {"cell": {"a": 4.067, "c": 11.988}, "sites": [["La", "2a", 0, 0, 0], ["Ti", "2c", 0, 0.5, 0.25], ["Pt", "4e", 0, 0, 0.3853], ["Zn", "2d", 0, 0.5, 0.75]], "relaxed_in": "r²SCAN", "starting_structure": "a calculated one from the Alexandria database"}, "values": {"sites": {"La": {"Vzz_1e21_V_per_m2": 8.73, "asymmetry": 0.0, "isotope": "139La", "quadrupole_coupling_size_MHz": 43.5, "highest_NQR_line_MHz": 9.32}, "Ti": {"Vzz_1e21_V_per_m2": 0.93, "asymmetry": 0.0, "isotope": "49Ti", "quadrupole_coupling_size_MHz": 5.54, "highest_NQR_line_MHz": 1.19}, "Pt": {"Vzz_1e21_V_per_m2": -30.7, "asymmetry": 0.98}, "Zn": {"Vzz_1e21_V_per_m2": 0.63, "asymmetry": 0.0, "isotope": "67Zn", "quadrupole_coupling_size_MHz": 1.87, "highest_NQR_line_MHz": 0.561}}}, "ground_state": {"method": "r²SCAN", "program": "dft", "energy_above_hull_meV_per_atom": 52, "magnetic_order": "ferromagnetic"}, "notes_on_the_results": {"notes": ["By Löwdin's projections in the DFT code, Pt's d orbitals hold 9.02 electrons, and dxy + dx²−y² − (dxz + dyz)/2 − dz² is +0.06, with z along the axis of Vzz. These counts move charge from anions to cations, so they compare only between sites with like neighbours, and to about 0.03 electron. A positive imbalance makes Vzz more positive, but uneven p orbitals, which aren't counted, often outweigh it.", "The gradient at Pt is what is left of large parts that cancel.", "At La, Ti and Zn, a coarser mesh of k-points may change the gradient by up to a quarter, or by 0.04 × 10²¹ V/m² where it is small.", "Where the asymmetry is near 1, Vzz's sign and axis say little.", "The remaining notes are on the crystal's structure and ground state.", "DFT often gives a metal weak moments that the real one lacks, so this one's may not be real."]}, "run_times": {"this_property": ["r²SCAN single point with electric field gradients (5 atoms, 4,000 k-points, spin-polarised): 6.4 min on 4 vCPUs (Intel Xeon).", "r²SCAN single point with electric field gradients on a coarser k-mesh as a check (5 atoms, 1,944 k-points, spin-polarised): 71 s on 4 vCPUs (Intel Xeon).", "r²SCAN single point (5 atoms, 864 k-points, spin-polarised): 72 s on 4 vCPUs (AMD EPYC).", "Together these used 35 vCPU-minutes."]}}